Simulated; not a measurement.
{"formula": "CaAl6", "space_group": "P4/nbm", "property": "orbital make-up of the electronic states", "method": {"name": "r²SCAN, with Löwdin's projections of the states", "program": "our DFT code", "known_error": "In our tests on 61 crystals, our DFT code and VASP agreed within 0.05 eV on a centre and 1 point on a share nine times in ten, but another choice of orbitals often changes a share by 10 to 60% of itself, and typically moves a centre by 0.1 eV, or by 0.3 for an early metal's d and 0.7 for a metal's p."}, "notes": ["Our DFT code projects the states on free atoms' orbitals, made orthogonal by Löwdin's method, and our own script averages over energy, so counts and shares are approximate.", "A shell's centre is the mean energy of the middle 80% of its filled states, over all its element's atoms, and its marks are the means around their 10% and 90% points. Its count includes its share of the bonds, so a formally empty shell has one too.", "Energies are from the Fermi level, and states are counted down to −17 eV. A shell may have gaps between its marks, so its centre is a mean and needn't be a level. Weight in a distant band can pull a mark far out, and the centre too.", "Densities of states are of both spins, and are converged to about 5%, except beside narrow peaks and in dips. Those at the Fermi level are averaged over about 0.1 eV, so beside a steep edge they take in its tail.", "The rest of the states lies in shells that aren't named, such as most elements' outer s, or in no orbital, as between the atoms. Most metals' empty p shells aren't projected on, so their neighbours' counts and shares take in part of that weight.", "The empty d shell of Ca is projected on for the shares, and not for the counts.", "The d shell of Ca is wide enough to take in part of the neighbours' states, so its weight at the Fermi level can be too high."], "structure": {"origin_choice": 2, "cell": {"a": 5.901, "c": 8}, "sites": [["Ca", "2c", 0.75, 0.25, 0], ["Al", "4g", 0.25, 0.25, 0.1625], ["Al", "8m", 0.0735, 0.9265, 0.3569]], "relaxed_in": "r²SCAN", "starting_structure": "a calculated one from the Alexandria database"}, "values": {"filled_shells": {"Al 3p": {"electrons_per_atom": 2.2, "centre_eV": -3.28, "lower_mark_eV": -7.4, "upper_mark_eV": -0.7}}, "states_at_the_fermi_level_per_eV_per_atom": 0.29, "mean_states_per_eV_per_atom_in_ranges_from_the_fermi_level": {"−1.5 to 0 eV": 0.4, "−0.3 to 0 eV": 0.32, "0 to 0.3 eV": 0.33, "0 to 1.5 eV": 0.35}, "shares_at_the_fermi_level_percent": {"Al 3p": 63, "Ca 3d": 16, "the rest": 21}, "states_at_the_fermi_level_per_eV_per_atom_of_its_element": {"Ca 3d": 0.32, "Al 3p": 0.22}}, "ground_state": {"method": "r²SCAN", "program": "our DFT code", "energy_above_hull_meV_per_atom": 77, "magnetic_order": "none"}, "notes_on_the_results": {"notes": ["Within 1.5 eV of the Fermi level the density of states, per eV and atom and averaged over about 0.1 eV, is highest (0.57) at the upper end of that range. Within 1.5 eV of the Fermi level it is lowest (0.24) at +0.60 eV."]}, "run_times": {"this_property": ["Our DFT code, r²SCAN single point with density of states, 2 runs (14 atoms, 180 k-points, 1,089-point k-mesh for the density of states): 12 to 13 s each on 16 vCPUs (AMD EPYC).", "Of these, the runs added for the analysis of the shells (methods run: r²SCAN) used 3.2 vCPU-minutes.", "Of these, the runs added for the analysis of the Fermi level (methods run: r²SCAN) used 3.5 vCPU-minutes.", "A calculation may also rest on runs that weren't added for it."]}}